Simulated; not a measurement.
{"formula": "ZrVF6", "space_group": "Fm-3m", "property": "core-level shift in X-ray photoemission", "of": {"line": "F 1s", "reference": "LiF, in space group 225"}, "method": {"name": "r²SCAN without a U or spin–orbit coupling, with a core electron taken out of one atom in a supercell of 64 atoms, and the valence electrons relaxed (ΔSCF). Our own script subtracts the reference crystal's result", "program": "VASP 6.6.1, with our DFT code and pydefect 0.10.1 for a charged supercell's images", "known_error": "We have set no line of F against a measurement. Counted from the valence band's top, O's line in four ionic oxides came out 1.1 to 1.4 eV too high in our tests, and any such error in the reference's line makes this shift too low, unless this crystal shares it."}, "notes": ["The spins were started in the crystal's antiferromagnetic order, but without its U. The reference, LiF, is calculated with no moments allowed, so any shift includes what the moments themselves do.", "The hole leaves the supercell charged. The screening part includes a correction of +0.79 eV for its periodic images, with the electrons' permittivity of 2.6 that our DFT code gives in PBEsol+U.", "Counted from the valence band's top, as the known error's measurements of such crystals are too, a shift tells as much of that top as of the atom's charge. Counted from the Fermi level, as most spectra are, the line would lie higher by up to that top's real distance from the conduction band. The top is r²SCAN's, whose error differs between kinds of state, so a small shift between two crystals with unlike tops may be the functional's.", "The reference is counted from its valence band's top, so the shift is higher than it would be from its Fermi level, by up to its gap. The reference's hole is corrected for its periodic images, and that is subtracted with it.", "A positive shift is a higher binding energy than the reference's. The initial-state part is from the level's depth in the ground state, and the screening part is positive where the hole is screened less well than in the reference. Satellites, vibrations and surfaces are left out.", "The level's depth is from the crystal's own cell, and the screening part from two runs of the supercell with the same settings, with the hole and without. There the hole's atom is a species of its own, and the others may have softer PAW files.", "The reference was calculated at its measured structure.", "The remaining notes are on the crystal's structure and ground state.", "In our tests on five chlorides and bromides, the gap in r²SCAN with a U was up to 1.5 eV too narrow. We have tested no fluoride, whose gap may be several eV too narrow.", "r²SCAN+U can choose the wrong magnetic order, or give one to a crystal that really has none."], "values": {"binding_energy_shift_eV": 5.0, "initial_state_part_eV": 6.0, "screening_part_eV": -0.99, "counted_from": "the valence band's top", "reference_counted_from": "the valence band's top"}, "structure": {"cell": {"a": 8.162}, "sites": [["Zr", "4a", 0, 0, 0], ["V", "4b", 0.5, 0.5, 0.5], ["F", "24e", 0.2467, 0, 0]], "relaxed_in": "r²SCAN+U (U = 1 eV on V)", "starting_structure": "a measured one from the Crystallography Open Database"}, "ground_state": {"method": "r²SCAN+U", "program": "our DFT code", "energy_above_hull_meV_per_atom": 2, "magnetic_order": "antiferromagnetic"}, "notes_on_the_results": {"notes": ["Only the shift is given, since we have no measured line of the reference to set a scale."]}, "run_times": {"this_property": ["Our DFT code, PBEsol+U DFPT permittivity and Born charges with their ground state (16 atoms, 64 k-points, further k-points of its own for the field's response, spin-polarised): 20 s on 16 vCPUs (AMD EPYC).", "pydefect, image-charge correction, 2 runs: 1 to 2 s each on 4 vCPUs (AMD EPYC).", "Our DFT code, r²SCAN DFPT permittivity and Born charges with their ground state (2 atoms, 8×8×8 k-mesh, further k-points of its own for the field's response): 19 s on 4 vCPUs (Intel Xeon).", "Its runs, timed or not, include those on its reference."]}}